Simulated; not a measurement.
{"title": "F• breaking the last Ge–Ge back bond of (*Ge)GeF₃, on Ge(110), with one H on each top Ge atom (after 2 HF)", "sort": "a radical's attack on the last back bond", "process": "chemical etching, by neutral molecules or atoms in a vacuum, with no ions, light or solvent", "equation": "(*Ge)GeF₃ + F(g) → *Ge• + GeF₄(g)", "notation": "A star marks an atom that is bound to the rest of the solid, a dot a dangling bond, and (g) one molecule or atom in the gas.", "surface": "Ge(110), with one H on each top Ge atom. On the reacting Ge atom, F took the place of H. The surface had already been through (*Ge)(*GeH)₂GeF + HF(g) → (*Ge)(*GeH)GeF₂ + *GeH₂. Then came (*Ge)(*GeH)GeF₂ + HF(g) → (*Ge)GeF₃ + *GeH₂. Each earlier step gave the lowest such product that a search found, whatever its barrier.", "molecules": ["F, fluorine atom"], "series": [{"series": "A radical breaks one of a surface atom's bonds (the etchant: F; the atom's end groups: F₃; the atom's bonds to the solid: 1; the atom that the radical attacks: the reacting one; the earlier steps: 2 × HF; the kind of bond: one to the solid)", "what_changes": "the surface and its site", "here": "Ge(110), with one H on each top Ge atom; site 1; (*Ge)GeF₃; bond to *Ge (a back bond)"}, {"series": "A radical breaks one of a surface atom's bonds (the etchant: F; the surface: Ge(110), with one H on each top Ge atom; the site: 1; the atom's end groups at first: F; the atom that the radical attacks: the reacting one; the kind of bond: one to the solid; the earlier steps' gas: HF)", "what_changes": "the number of earlier steps on that atom, and where an atom has unlike bonds the one that breaks", "here": "2, (*Ge)GeF₃, bond to *Ge (a back bond)"}, {"series": "A radical breaks one of a surface atom's bonds (the etchant: X; the surface: Ge(110), with one H on each top Ge atom; the site: 1; the bond: to *Ge (a back bond); the atom's end groups: X₃; the atom's bonds to the solid: 1; the atom that the radical attacks: the reacting one; the earlier steps: 2 × HX)", "what_changes": "the halogen X", "here": "F"}], "method": {"slab": "The slab was cut from the bulk crystal, with 5 atomic layers and an H-capped back. The lowest layer and its H are held. For this record DFT relaxed all but the 24 held atoms of the slab's 88 (Ge₆₀H₂₅F₃), in a periodic cell of 12.00 by 11.31 Å at 90° (1.36 nm²) that is 27.5 Å high.", "dft": "Plane-wave PAW DFT, with a cutoff of 570 eV (around which the plane waves fade out), a 2×2 mesh of k-points shifted from Γ by 0.5 and 0.5 of a step, Gaussian smearing of 0.01 eV and a dipole correction. Each gas is one molecule in a box, at the same cutoff. Structures were converged on r²SCAN+rVV10's own forces, to 0.03 eV/Å unless a doubt says otherwise, by our optimiser, in which a learned potential only chooses the next point. Each energy is then a single point with a search for lower electronic states, magnetic ones included. The values in HSE06-D3(BJ), rev-vdW-DF2 and RPBE are such single points on r²SCAN+rVV10's structures, and not those methods' own minima or saddles. RPBE has no dispersion term, so can put a state that dispersion binds, as it does a large adsorbed molecule, far too high.", "search": "Paths were searched with the potential PET-MAD (PET-MAD-S 1.6, learned from r²SCAN without spin), with D3(BJ) added. From 1 choice of reacting atoms it relaxed 95 poses with the bonds half made, tried to climb from 1 of them to saddles, and drove the bonds from 10 other starts, and found 10 paths, repeats included. The lowest paths, if any, were then tried in DFT. A lower path, or another reaction altogether, may exist. Any barrier between the gas and the path's start wasn't searched for in DFT. Beside those counts, a second search from 22 new starts, with another learned potential, offered DFT no further path. Paths that begin after some other reaction were refused. The lowest product was also sought by a second search, from new starts. DFT's best path from those searches began with the radical already bound, with its top at -2.85 eV from the reactants apart in r²SCAN+rVV10. In a further try DFT led the etchant to the bond along 5 open lines, which PET-MAD had helped to choose. On a line, one of the etchant's atoms was held near points 0.2 Å apart while the rest relaxed roughly, and was then let go. Saddles were sought freely from the humps of any line that ended as asked. Of 5 starts, 4 gave the step's new bonds with no other change, and 1 took the etchant to another atom or bond. The path that is given came from that try.", "zero_point_terms": "They are harmonic, from the vibrations of 9 atoms at and around the reacting bonds, with all the others held.", "warnings": "The optimiser's points go through the program's interface for dynamics, which can warn of a trajectory's energy whenever the search jumps to an unrelated structure. A real change of electronic state at a given structure shows against its single point, and is then listed as a doubt."}, "known_errors": ["For five abstractions of H from silanes and germane by H or Br atoms in the gas, whose measured activation energies are 0.03 to 0.22 eV, r²SCAN+rVV10 and HSE06-D3(BJ) gave no barrier, and CCSD(T) on r²SCAN+rVV10's paths was 67% too low, so all missed our mark. The highest step of one atom's removal didn't predict the measured activation energies of eight whole etches of Si and SiO₂, and missed our mark. Three of those, all by halogens or their atoms, had a stage for which no path to a stable product was found, and the other five were off by 0.8 eV on average (about 80%).", "In a random 44 steps with a whole barrier, a harder search from another seed moved that by a mean 0.04 eV (3%), and lowered no highest saddle by over 0.05 eV, but in two it found only a barrier 0.3 or 0.5 eV (5 or 48%) higher. Of eight with a partial or stray path, it lowered one by 1.05 eV (75% of those barriers' mean). Of 11 with no barrier, it gave a saddle in one. ", "Energies are electronic ones, extrapolated to no smearing, with no zero-point, thermal or entropy terms and no spin–orbit coupling. They hold for this slab and coverage, and the slab's size wasn't varied for this case.", "A surface that earlier steps prepared may not be in its lowest form. ", "The earlier steps leave the group in a pit, where its neighbours' new atoms can press on it, and its leaving relieves that strain. "], "doubts": ["Semilocal DFT spreads an unpaired electron too widely, which usually lowers a radical's barriers, and can remove them."], "reacting_bonds": {"mechanism_searched": "The radical binds to the reacting Ge atom, and the bond parts. An attack on the bond's other atom is another step.", "site_and_mechanism": "directly", "bonds_to_form": ["Ge49–F89"], "bonds_to_break": ["Ge49–Ge45"]}, "outcome": "No barrier was found along this path. DFT followed it to the reacted state. It starts 0.41 eV below the reactants apart, with the gas's nearest atom 3.1 Å from one of the surface's. The etchant was led in along one line, and was let go 2.1 Å from the atom at which it was aimed. From any point to a later one the energy rose by no more than 0.03 eV. The step's largest rise is from the path's end to the products apart. A free etchant may well be drawn to another atom first.", "values": [{"quantity": "barrier from the path's start to its end", "definition": "No saddle was found, in r²SCAN+rVV10. The other methods didn't test that.", "eV": {"r²SCAN+rVV10": 0.0}}, {"quantity": "largest rise", "definition": "Each method's own largest rise from one state to a later one, between the reactants and the products, among the states that it calculated. In r²SCAN+rVV10 it's from the path's end to the products apart.", "eV": {"r²SCAN+rVV10": 0.31, "HSE06-D3(BJ)": 0.31, "rev-vdW-DF2": 0.23, "RPBE": 0.0}, "agreement": "The slab's 3 methods with dispersion span 0.08 eV, or 26% of r²SCAN+rVV10's value.", "zero_point_term_to_add_eV": {"r²SCAN+rVV10": -0.01}}, {"quantity": "reaction energy", "definition": "The energy of the products apart less that of the reactants apart. It's negative where the step releases energy. The surface after was relaxed from this path's end, and may not be in its lowest form.", "eV": {"r²SCAN+rVV10": -3.25, "HSE06-D3(BJ)": -3.16, "rev-vdW-DF2": -3.55, "RPBE": -4.29}, "agreement": "The slab's 3 methods with dispersion agree on the sign, and span 0.39 eV, or 12% of r²SCAN+rVV10's value. RPBE, without dispersion, has the same sign as r²SCAN+rVV10.", "zero_point_term_to_add_eV": {"r²SCAN+rVV10": 0.05}}, {"quantity": "reaction energy before anything leaves", "definition": "The energy of the path's end less that of the reactants apart.", "eV": {"r²SCAN+rVV10": -3.57, "HSE06-D3(BJ)": -3.48, "rev-vdW-DF2": -3.79, "RPBE": -4.03}, "agreement": "The slab's 3 methods with dispersion agree on the sign, and span 0.31 eV, or 9% of r²SCAN+rVV10's value. RPBE, without dispersion, has the same sign as r²SCAN+rVV10.", "zero_point_term_to_add_eV": {"r²SCAN+rVV10": 0.06}}, {"quantity": "desorption energy of what leaves", "definition": "The energy of the products apart less that of the path's end. It includes the surface's relaxation afterwards, and no barrier to it was searched for.", "eV": {"r²SCAN+rVV10": 0.31, "HSE06-D3(BJ)": 0.31, "rev-vdW-DF2": 0.23, "RPBE": -0.26}, "agreement": "The slab's 3 methods with dispersion agree on the sign, and span 0.08 eV, or 26% of r²SCAN+rVV10's value. RPBE, without dispersion, has the opposite sign to r²SCAN+rVV10.", "zero_point_term_to_add_eV": {"r²SCAN+rVV10": -0.01}}], "notes": ["A separate search over sites and conformers found no product of this equation alone that lies more than 0.05 eV below this path's."], "states": {"about": "All of these are r²SCAN+rVV10's, unless a key names another method. An atom's number is its place in the cell, and a bonded neighbour is any atom within about 1.3 times the sum of the covalent radii, which at a saddle can be a mere contact. Energies count from the surface before the step, with any arriving gas far away. Bader's charges are left out where their basins were doubtful, and on a slab with covalent bonds between like atoms, where their signs can mislead. Löwdin's are on another scale, and are too positive by the electrons that their orbitals miss, as their mean shows. Atoms' moments are Hirshfeld's. A slab's gap and edges are those of the whole thin slab at its k-points, surface states and underside included, so they aren't the material's own. Those points omit Γ, so they can overstate even the slab's gap, and serve only to compare states. Where a molecule has no bound empty level, its LUMO is a state of its box. The dipole is the whole cell's, and is positive where its positive end is on top.", "in_order": [{"state": "the surface before the step", "is": "a minimum", "lengths_Å": {"Ge49–Ge45": 2.53}, "bonded_neighbours_Å": {"Ge45": "Ge39 2.45, Ge37 2.46, Ge49 2.53, Ge28 2.53", "Ge49": "F85 1.74, F87 1.74, F84 1.75, Ge45 2.53"}, "loewdin_charges_e": {"Ge45": 0.0, "Ge49": 1.36, "mean of all atoms": 0.03}, "gap_eV": {"r²SCAN+rVV10": 1.77, "HSE06-D3(BJ)": 2.19}, "band_edges_from_the_vacuum_eV": {"r²SCAN+rVV10": {"highest_filled": -5.44, "lowest_empty": -3.67}, "HSE06-D3(BJ)": {"highest_filled": -5.63, "lowest_empty": -3.44}}, "dipole_e_Å": -0.38}, {"state": "the arriving gas", "is": "an atom of F", "bonded_neighbours_Å": {"F89": "none"}, "loewdin_charges_e": {"F89": 0.0, "mean of all atoms": 0.0}, "moments_muB": {"molecule": 1.0, "F89": 1.0}}, {"state": "the path's start", "is": "no minimum, but the outer end of the line along which the etchant was led", "energy_eV": -0.41, "lengths_Å": {"Ge49–F89": 3.9, "Ge49–Ge45": 2.49}}, {"state": "the path's end", "is": "a minimum", "energy_eV": -3.57, "lengths_Å": {"Ge49–F89": 1.69, "Ge49–Ge45": 4.71}, "bonded_neighbours_Å": {"Ge45": "Ge28 2.44, Ge39 2.44, Ge37 2.44", "Ge49": "F89 1.69, F85 1.69, F87 1.69, F84 1.69", "F89": "Ge49 1.69"}, "loewdin_charges_e": {"Ge45": 0.03, "Ge49": 2.0, "F89": -0.45, "mean of all atoms": 0.03}, "moments_muB": {"cell": 1.0, "Ge45": 0.45}, "gap_eV": {"r²SCAN+rVV10": 0.77, "HSE06-D3(BJ)": 1.1}, "dipole_e_Å": -0.05}, {"state": "the surface after the step", "is": "a minimum", "bonded_neighbours_Å": {"Ge45": "Ge39 2.44, Ge28 2.44, Ge37 2.44"}, "loewdin_charges_e": {"Ge45": 0.01, "mean of all atoms": 0.03}, "moments_muB": {"cell": 1.0, "Ge45": 0.45}, "gap_eV": {"r²SCAN+rVV10": 0.74, "HSE06-D3(BJ)": 1.06}, "band_edges_from_the_vacuum_eV": {"r²SCAN+rVV10": {"highest_filled": -4.73, "lowest_empty": -3.99}, "HSE06-D3(BJ)": {"highest_filled": -4.88, "lowest_empty": -3.82}}, "dipole_e_Å": 0.0}, {"state": "the leaving gas", "is": "a molecule of GeF₄", "lengths_Å": {"Ge49–F89": 1.69}, "bonded_neighbours_Å": {"Ge49": "F87 1.69, F84 1.69, F85 1.69, F89 1.69", "F89": "Ge49 1.69"}, "loewdin_charges_e": {"Ge49": 2.04, "F89": -0.45, "mean of all atoms": 0.05}, "homo_lumo_gap_eV": {"r²SCAN+rVV10": 8.29, "HSE06-D3(BJ)": 9.84}}]}, "structures": {"about": "Positions in Å of the reacting groups and the atoms that hold them, with the vacuum along +z. The minima and saddles are r²SCAN+rVV10's. The slab is periodic in its plane, so two bonded atoms may be printed a cell apart.", "the path's start": "Ge28 6.00 1.43 11.33; Ge37 3.94 -1.52 13.29; Ge39 8.08 -1.53 13.27; Ge45 6.01 -0.20 13.24; Ge49 6.13 0.20 15.70; F84 5.87 -1.41 16.29; F85 7.69 0.41 16.43; F87 5.08 1.03 16.79; F89 5.01 -0.68 19.33", "the path's end": "Ge28 6.00 1.41 11.22; Ge37 4.01 -1.41 13.23; Ge39 8.00 -1.42 13.23; Ge45 6.01 -0.01 13.20; Ge49 6.22 -0.05 17.91; F84 6.03 -0.28 16.24; F85 7.75 0.60 18.23; F87 5.03 1.03 18.44; F89 6.04 -1.52 18.71"}, "run_times": ["r²SCAN+rVV10 relaxation, with the learned potential PET-MAD choosing the steps, 12 runs (84 to 89 atoms): 65 to 8,586 s each on 16 vCPUs (AMD EPYC, AMD EPYC 9755, Intel Xeon).", "r²SCAN+rVV10 single point, with a search for lower electronic states, 17 runs (84 to 89 atoms): 136 to 4,584 s each on 16 vCPUs (AMD EPYC, AMD EPYC 9755, Intel Xeon, Intel Xeon 6975P-C, Intel Xeon Platinum 8259CL).", "search for the lowest product with the learned potential PET-MAD and D3(BJ), 3 runs (86 to 89 atoms): 76 to 287 s each on 16 vCPUs (AMD EPYC).", "r²SCAN+rVV10 relaxation of a molecule in the DFT code, with the learned potential PET-MAD choosing the steps, 5 runs (1 to 5 atoms): 11 to 51 s each on 8 vCPUs (AMD EPYC, AMD EPYC 9755, Intel Xeon).", "r²SCAN+rVV10 single point of a molecule in the DFT code, with a search for lower electronic states, 5 runs (1 to 5 atoms): 15 to 62 s each on 8 vCPUs (AMD EPYC, AMD EPYC 9755, Intel Xeon).", "relaxations with the learned potential PET-MAD and D3(BJ) (88 atoms): 152 s on 8 vCPUs (Intel Xeon).", "search for the step's paths with the learned potential PET-MAD and D3(BJ) (89 atoms): 1,027 s on 16 vCPUs (AMD EPYC).", "starts for a second search with the learned potential PET-MAD and D3(BJ) (89 atoms): 195 s on 8 vCPUs (Intel Xeon).", "searches for saddles and their ends with a learned potential, and not DFT (89 atoms): 135 s on one shared H100.", "r²SCAN+rVV10 search for saddles and their ends in the DFT code, with the learned potential PET-MAD choosing the steps (89 atoms): 4,174 s on 16 vCPUs (Intel Xeon).", "first guesses at the step's saddles with the learned potential PET-MAD and D3(BJ) (89 atoms): 158 s on 16 vCPUs (Intel Xeon).", "relaxations with a learned potential, and not DFT (84 atoms): 4 s on one shared H100.", "checks of the proposed structures with the learned potential PET-MAD and D3(BJ) (89 atoms): 51 s on 8 vCPUs (AMD EPYC).", "rev-vdW-DF2 single point of a molecule in the DFT code, with a search for lower electronic states, 2 runs (1 to 5 atoms): 17 to 19 s each on 8 vCPUs (AMD EPYC, Intel Xeon).", "RPBE single point of a molecule in the DFT code, with a search for lower electronic states, 2 runs (1 to 5 atoms): 8 to 11 s each on 8 vCPUs (AMD EPYC).", "HSE06-D3(BJ) single point of a molecule in the DFT code, with a search for lower electronic states, 2 runs (1 to 5 atoms): 10 to 15 s each on 8 vCPUs (AMD EPYC).", "rev-vdW-DF2 single point, with a search for lower electronic states (88 atoms): 304 s on 16 vCPUs (Intel Xeon).", "RPBE single point, with a search for lower electronic states (88 atoms): 183 s on 16 vCPUs (Intel Xeon).", "HSE06-D3(BJ) single point, with a search for lower electronic states (88 atoms): 25 s on one H100.", "rev-vdW-DF2 single points on 4 structures in the DFT code, with a search for lower electronic states (89 atoms): 778 s on 16 vCPUs (AMD EPYC).", "RPBE single points on 4 structures in the DFT code, with a search for lower electronic states (89 atoms): 967 s on 16 vCPUs (Intel Xeon 6975P-C).", "HSE06-D3(BJ) single points on 4 structures in the DFT code, with a search for lower electronic states (89 atoms): 116 s on one H100.", "r²SCAN+rVV10 force constants by finite differences in the DFT code, 7 runs (84 to 89 atoms): 1,492 to 6,373 s each on 16 vCPUs (AMD EPYC, Intel Xeon).", "r²SCAN+rVV10 force constants by finite differences in the DFT code, 2 runs (1 to 5 atoms): 24 to 125 s each on 8 vCPUs (AMD EPYC, Intel Xeon).", "search for open lines to the bond with the learned potential PET-MAD and D3(BJ) (89 atoms): 533 s on 16 vCPUs (Intel Xeon).", "r²SCAN+rVV10 search for a direct attack in the DFT code, with the learned potential PET-MAD choosing the steps, 5 runs (89 atoms): 3,494 to 11,768 s each on 16 vCPUs (AMD EPYC, Intel Xeon).", "rev-vdW-DF2 single points on 2 structures in the DFT code, with a search for lower electronic states (89 atoms): 253 s on 16 vCPUs (AMD EPYC).", "RPBE single points on 2 structures in the DFT code, with a search for lower electronic states (89 atoms): 467 s on 16 vCPUs (AMD EPYC 9755).", "HSE06-D3(BJ) single points on 2 structures in the DFT code, with a search for lower electronic states (89 atoms): 50 s on one H100."]}